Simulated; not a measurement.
{"formula": "EuLuPd2", "space_group": "P4/mmm", "property": "orbital make-up of the electronic states", "method": {"name": "r²SCAN, with Löwdin's projections of the states", "program": "our DFT code", "known_error": "In our tests on 61 crystals, our DFT code and VASP agreed within 0.05 eV on a centre and 1 point on a share nine times in ten, but another choice of orbitals often changes a share by 10 to 60% of itself, and typically moves a centre by 0.1 eV, or by 0.3 for an early metal's d and 0.7 for a metal's p."}, "notes": ["Our DFT code projects the states on free atoms' orbitals, made orthogonal by Löwdin's method, and our own script averages over energy, so counts and shares are approximate.", "A shell's centre is the mean energy of the middle 80% of its filled states, over all its element's atoms, and its marks are the means around their 10% and 90% points. Its count includes its share of the bonds, so a formally empty shell has one too.", "Energies are from the Fermi level, and states are counted down to −12 eV, or −17 for Eu 5d and Lu 5d. A shell may have gaps between its marks, so its centre is a mean and needn't be a level. Weight in a distant band can pull a mark far out, and the centre too.", "Densities of states are of both spins, and are converged to about 5%, except beside narrow peaks and in dips. Those at the Fermi level are averaged over about 0.1 eV, so beside a steep edge they take in its tail.", "The rest of the states lies in shells that aren't named, such as most elements' outer s, or in no orbital, as between the atoms. Most metals' empty p shells aren't projected on, so their neighbours' counts and shares take in part of that weight.", "The d shells of Eu and Lu are wide enough to take in part of the neighbours' states, so their weight in the filled states and at the Fermi level can be too high.", "r²SCAN puts Lu's filled 4f levels too high, so their centre is too shallow.", "These states are calculated without spin–orbit coupling, which would split Eu 4f and Lu 4f.", "The remaining notes are on the crystal's structure and ground state.", "r²SCAN puts Eu's filled 4f levels too high, which narrows the gap of a compound of divalent Eu or closes it, and its volume can be 5% too small.", "r²SCAN can choose the wrong magnetic order in a metal."], "structure": {"cell": {"a": 3.478, "c": 7.185}, "sites": [["Eu", "1a", 0, 0, 0], ["Lu", "1b", 0, 0, 0.5], ["Pd", "2h", 0.5, 0.5, 0.2853]], "relaxed_in": "r²SCAN", "starting_structure": "a calculated one from the Alexandria database"}, "values": {"filled_shells": {"Eu 5d": {"electrons_per_atom": 1.6, "centre_eV": -2.23, "lower_mark_eV": -4.2, "upper_mark_eV": -0.4}, "Eu 4f": {"electrons_per_atom": 6.8, "centre_eV": -0.37, "lower_mark_eV": -0.5, "upper_mark_eV": -0.3}, "Lu 5d": {"electrons_per_atom": 1.9, "centre_eV": -2.78, "lower_mark_eV": -4.3, "upper_mark_eV": -0.5}, "Lu 4f": {"electrons_per_atom": 14.0, "centre_eV": -5.09, "lower_mark_eV": -5.1, "upper_mark_eV": -5.0}, "Pd 4d": {"electrons_per_atom": 9.3, "centre_eV": -3.29, "lower_mark_eV": -4.1, "upper_mark_eV": -2.3}}, "states_at_the_fermi_level_per_eV_per_atom": 0.56, "mean_states_per_eV_per_atom_in_ranges_from_the_fermi_level": {"−1.5 to 0 eV": 1.55, "−0.3 to 0 eV": 1.07, "0 to 0.3 eV": 0.59, "0 to 1.5 eV": 0.67}, "shares_at_the_fermi_level_percent": {"Eu 4f": 24, "Lu 5d": 24, "Eu 5d": 23, "Pd 4d": 10, "the rest": 19}, "states_at_the_fermi_level_per_eV_per_atom_of_its_element": {"Eu 5d": 0.51, "Eu 4f": 0.55, "Lu 5d": 0.53, "Lu 4f": 0.001, "Pd 4d": 0.11}}, "ground_state": {"method": "r²SCAN", "program": "our DFT code", "energy_above_hull_meV_per_atom": 6, "magnetic_order": "ferromagnetic"}, "notes_on_the_results": {"notes": ["Within 1.5 eV of the Fermi level the density of states, per eV and atom and averaged over about 0.1 eV, is highest (6.80) at −0.35 eV. It stays above half of that from −0.47 to −0.23 eV. Within 1.5 eV of the Fermi level it is lowest (0.43) at the lower end of that range."]}, "run_times": {"this_property": ["Our DFT code, r²SCAN single point with density of states (4 atoms, 500 k-points, 3,249-point k-mesh for the density of states, spin-polarised): 40 s on 4 vCPUs (AMD EPYC).", "Our DFT code, r²SCAN single point with density of states (4 atoms, 1,800 k-points, 3,249-point k-mesh for the density of states, spin-polarised): 20 s on 16 vCPUs (AMD EPYC).", "Together these used 8.0 vCPU-minutes."]}}